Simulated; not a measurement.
{"material": "amorphous As₄₅Ge₂₁Se₃₄", "family": "selector and phase-change alloys", "design": {"base": "As", "second": "Se", "second_percent": 34, "third": "Ge", "third_percent": 21, "fourth": null, "fourth_percent": 0}, "nominal_atomic_percent": {"As": 45.0, "Ge": 21.0, "Se": 34.0}, "method": "One cell of this glass, which learned potentials quenched from the melt and DFT then relaxed. One cell's values scatter about the glass's. The melts were cooled under a load, which was chosen to bring six trial glasses near their measured densities. So fast a quench leaves more disorder than a real glass has, and the composition may really crystallise or unmix. VASP then calculated the cells in r²SCAN+rVV10 at one k-point, without spin. A cell counts as relaxed if no force is over 0.15 eV/Å. A learned potential proposes how the ions follow a strain or a field, and directions in which it slides are pinned. That can leave one cell's modulus a fifth too high. The moduli are Voigt's averages, an upper bound. Neighbours are counted within 0.4 Å of the sum of their covalent radii but not across four-membered rings, and their means are over the atoms. The mean bond length averages each kind of bond's median. The formation energy is from the elements' crystals and molecules, whose runs had their own cutoff and k-meshes, with no correction. The electrons' responses are plain r²SCAN's. The spectrum is of independent electrons on a finer mesh, with the empty bands raised by HSE06's shift. Tauc's line is fitted where α is 100,000 to 400,000 per cm. The index is at 1550 nm, from that spectrum alone. The index leaves out the defects' absorption, below the Tauc gap or under 0.25 eV in r²SCAN. A nearly gapless cell's index can be a fifth from the others'.", "check_against_measurements": {"summary": "Against measurements on chalcogenide films and glasses, this method's mean error, and its root-mean-square error in a change, were: density 3% low and 4% (32 cases, and 1 with no value); Young's modulus 14% low and 20% (32 cases); index 7% high and 11% (18 cases); dielectric constant κ 4% high and 24% (8 cases, and 2 with no value); Tauc gap 22% low and 29% (27 cases). Over amorphous materials of all sorts, they were 1% high and 2% for 50 bond lengths, and 1% high and 13% for 53 coordination numbers. Between like materials the Tauc gap did no better than predicting no change. There were too few cases to judge dielectric constant κ. No formation energy or thermal conductivity was compared.", "properties": {"density": {"bar": "met", "least_change_taken_as_resolved": "10%"}, "Young's modulus": {"bar": "missed, with an error in a change of 20%, against a bar of 13% and 44% for predicting no change", "least_change_taken_as_resolved": "22%"}, "refractive index": {"bar": "missed, with an error in a change of 11%, against a bar of 3.5% and 22% for predicting no change", "least_change_taken_as_resolved": "13%"}, "mean bond length": {"bar": "missed, with an error in a change of 2.7% among films, against a bar of 2% and 22% for predicting no change", "least_change_taken_as_resolved": "4%"}, "mean coordination number": {"bar": "missed, with an error in a change of 13% (15% among films), against a bar of 10% and 69% for predicting no change", "least_change_taken_as_resolved": "17%"}}, "failed": {"Tauc gap, between like materials": "an error in a change of 29%, against a bar of 9% and 24% for predicting no change"}}, "atoms_in_the_cell": {"As": 44, "Ge": 21, "Se": 33}, "density_g_per_cm3": 4.574, "youngs_modulus_gpa": 24.663, "mean_coordination": 2.878, "mean_bond_length_angstrom": 2.456, "formation_energy_ev_per_atom": -0.012, "static_dielectric_constant": 12.437, "refractive_index": 3.294, "tauc_gap_ev": 1.114, "bulk_modulus_gpa": 17.423, "shear_modulus_gpa": 9.756, "electronic_dielectric_constant": 9.59, "hse06_gap_between_levels_at_gamma_ev": 0.881, "failures": [], "structure_from_the_learned_potential": {"cubic_cell_side_angstrom": 13.944, "positions_angstrom": {"As": [[13.64, 1.744, 6.939], [13.293, 4.125, 7.471], [6.366, 12.007, 10.585], [8.066, 3.475, 11.469], [5.58, 3.817, 9.087], [3.549, 3.453, 7.515], [10.365, 5.877, 2.215], [13.116, 3.635, 9.914], [6.092, 8.264, 5.766], [13.286, 7.028, 5.165], [10.058, 6.134, 13.68], [11.938, 0.082, 9.995], [4.923, 9.266, 13.841], [10.55, 9.201, 8.107], [1.022, 0.874, 3.203], [12.413, 10.335, 10.825], [13.41, 9.409, 5.955], [8.386, 6.781, 3.38], [12.383, 11.896, 8.859], [1.768, 6.775, 5.661], [0.822, 1.697, 0.876], [8.452, 0.603, 0.657], [2.518, 2.803, 3.714], [6.98, 8.35, 9.549], [4.628, 1.649, 4.46], [4.437, 12.103, 12.174], [12.755, 1.623, 4.177], [0.038, 1.356, 9.453], [1.485, 8.721, 7.186], [2.896, 3.014, 1.243], [1.974, 5.327, 0.82], [5.973, 11.496, 0.076], [7.334, 4.851, 6.353], [9.112, 2.685, 1.812], [9.903, 10.762, 2.179], [5.762, 4.524, 11.509], [5.371, 10.438, 6.789], [7.225, 4.626, 3.81], [8.325, 7.843, 13.241], [7.124, 0.432, 10.969], [10.059, 13.737, 6.037], [13.199, 3.522, 1.376], [12.197, 13.295, 4.885], [1.431, 4.327, 10.67]], "Ge": [[7.705, 7.22, 7.421], [2.12, 0.508, 10.639], [8.26, 2.608, 6.942], [3.054, 10.154, 5.939], [0.512, 9.846, 3.731], [11.487, 1.946, 2.032], [0.493, 5.168, 12.783], [4.89, 4.988, 6.221], [7.287, 6.57, 11.275], [2.071, 8.22, 12.703], [0.871, 10.973, 10.73], [11.417, 8.057, 2.393], [11.73, 12.349, 2.647], [8.589, 4.178, 13.827], [1.623, 5.071, 7.468], [5.673, 1.364, 9.262], [11.342, 1.04, 7.786], [7.144, 7.073, 1.292], [4.011, 13.14, 4.455], [5.532, 0.564, 2.404], [5.151, 0.473, 12.408]], "Se": [[2.643, 9.357, 10.663], [9.353, 1.858, 4.969], [6.006, 11.851, 4.954], [6.405, 4.851, 0.791], [3.705, 13.836, 8.947], [12.486, 3.82, 13.063], [3.384, 2.04, 11.969], [7.681, 13.404, 2.646], [3.468, 6.295, 13.059], [4.876, 5.32, 3.857], [3.781, 12.932, 2.037], [12.477, 8.443, 9.355], [10.095, 7.052, 7.166], [2.607, 9.824, 0.398], [9.111, 9.286, 10.109], [4.586, 7.137, 7.291], [9.205, 5.356, 10.483], [5.456, 8.481, 2.079], [10.621, 9.484, 4.136], [11.564, 13.848, 0.759], [13.931, 11.495, 2.126], [1.114, 12.867, 12.168], [11.174, 9.513, 0.539], [13.756, 7.491, 12.762], [13.771, 7.61, 2.775], [6.76, 0.775, 7.224], [2.862, 9.482, 3.652], [7.73, 11.105, 12.363], [2.212, 12.415, 5.755], [6.099, 1.7, 0.349], [1.622, 6.356, 9.476], [0.844, 11.907, 8.531], [9.989, 2.866, 8.547]]}}, "structure_relaxed_by_dft": {"cubic_cell_side_angstrom": 13.918, "positions_angstrom": {"As": [[13.616, 1.499, 7.603], [13.283, 3.951, 7.466], [6.855, 12.014, 10.688], [8.215, 3.603, 11.191], [5.701, 3.643, 8.876], [3.677, 3.377, 7.357], [10.288, 5.73, 2.176], [12.831, 3.95, 9.917], [6.232, 8.351, 5.903], [13.185, 6.975, 5.19], [10.042, 6.124, 13.596], [11.161, 0.174, 10.087], [4.947, 9.267, 13.723], [10.543, 9.287, 8.266], [0.985, 0.878, 3.154], [12.456, 10.462, 11.116], [13.348, 9.389, 5.92], [8.226, 6.513, 3.297], [12.042, 11.989, 9.176], [1.736, 6.714, 5.685], [0.879, 1.706, 0.796], [8.398, 0.534, 0.563], [2.472, 2.828, 3.675], [7.051, 8.702, 9.719], [4.583, 1.647, 4.475], [4.646, 12.02, 11.891], [12.728, 1.661, 4.197], [13.349, 1.487, 10.115], [1.421, 8.67, 7.213], [2.954, 3.042, 1.203], [2.028, 5.382, 0.785], [5.867, 11.529, 0.115], [7.497, 4.773, 5.978], [9.114, 2.659, 1.689], [9.902, 10.77, 2.291], [5.86, 4.535, 11.259], [5.338, 10.483, 6.82], [6.996, 4.338, 3.535], [8.31, 7.861, 13.271], [7.301, 0.554, 11.011], [10.063, 13.611, 5.95], [13.22, 3.5, 1.399], [12.299, 13.299, 4.922], [1.268, 4.25, 10.689]], "Ge": [[7.638, 7.154, 7.733], [2.157, 0.676, 10.259], [8.162, 2.529, 6.636], [3.022, 10.125, 5.996], [0.552, 9.716, 3.725], [11.481, 1.91, 2.04], [0.441, 5.22, 12.793], [5.045, 5.001, 6.121], [7.316, 6.729, 11.222], [2.024, 8.27, 12.6], [0.893, 11.199, 10.786], [11.307, 7.927, 2.433], [11.832, 12.277, 2.721], [8.557, 4.146, 13.633], [1.663, 4.945, 7.468], [5.873, 1.193, 9.147], [11.144, 1.039, 7.792], [7.062, 6.956, 1.205], [3.906, 13.121, 4.483], [5.499, 0.509, 2.418], [5.142, 0.467, 12.184]], "Se": [[2.445, 9.346, 10.495], [9.307, 1.635, 4.735], [5.852, 11.726, 4.811], [6.338, 4.795, 0.484], [4.114, 13.516, 9.003], [12.395, 3.873, 13.108], [3.476, 2.107, 11.879], [7.627, 13.272, 2.547], [3.437, 6.328, 12.908], [4.76, 5.302, 3.757], [3.662, 12.948, 2.053], [12.551, 8.638, 9.52], [10.132, 7.167, 7.342], [2.65, 9.885, 0.289], [9.295, 9.246, 10.36], [4.623, 7.117, 7.243], [9.371, 5.616, 10.506], [5.379, 8.383, 1.986], [10.388, 9.284, 4.172], [11.599, 13.755, 0.836], [0.057, 11.357, 2.109], [1.539, 13.006, 12.143], [11.078, 9.45, 0.63], [13.68, 7.551, 12.804], [13.701, 7.48, 2.803], [6.929, 0.559, 7.101], [2.899, 9.407, 3.701], [7.923, 11.265, 12.74], [2.136, 12.39, 5.848], [6.111, 1.552, 0.31], [1.717, 6.24, 9.471], [0.512, 12.189, 8.616], [9.952, 3.078, 8.114]]}}, "run_times": ["melt and quench on a learned NEP in LAMMPS, and an anneal on PET-MAD-S 1.6, 6 runs (98 to 102 atoms): 953 to 1,669 s each on 4 vCPUs (AMD EPYC).", "r²SCAN+rVV10 relaxation in VASP, 6 runs (98 to 102 atoms): 253 to 1,745 s each on 16 vCPUs (AMD EPYC, Intel Xeon).", "r²SCAN response to a field in VASP, 4 runs (98 to 102 atoms): 1,052 to 3,613 s each on 16 vCPUs (AMD EPYC, Intel Xeon).", "r²SCAN+rVV10 force constants in VASP, 4 runs (98 to 102 atoms): 574 to 1,195 s each on 16 vCPUs (AMD EPYC).", "r²SCAN+rVV10 elastic constants in VASP, 6 runs (98 to 102 atoms): 591 to 1,058 s each on 16 vCPUs (AMD EPYC, Intel Xeon).", "HSE06 levels in VASP, 4 runs (98 to 102 atoms): 120 to 205 s each on 16 vCPUs (AMD EPYC, Intel Xeon).", "r²SCAN optical spectrum in VASP, 4 runs (98 to 102 atoms): 433 to 721 s each on 16 vCPUs (AMD EPYC, Intel Xeon)."]}